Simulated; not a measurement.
{"formula": "ZrNi2Si2", "space_group": "P4/nmm", "property": "relaxed structure and formation energy", "method": {"name": "r²SCAN", "program": "dft", "known_error": "On alloys and other crystals with few anions or none in our tests, it missed measured formation enthalpies by 0.05 eV per atom and volumes by 1.5% on average. Its competing phases and elements may have used any of our builds. Put on one zero, their energies agreed within 0.13 meV per atom in nine of ten, but about one magnetic run in fifty ended in another state."}, "notes": ["A learned potential took the relaxation's first steps, and DFT finished it. No distortion of lower symmetry was looked for, except any that an order of spins or orbitals brings, so the crystal may be unstable against one.", "The hull is built from a list of measured and predicted phases of these elements, in the same method. Most of those were relaxed by a learned potential and then loosely by DFT, which in a few left the potential's cell as it was.", "In our tests the cohesive energies of 22 transition metals missed by 0.4 eV per atom on average, and a compound carries its elements' errors in proportion.", "The states at the Fermi level are averaged over about 0.1 eV.", "A label such as Ni1 counts that element's sites, in the structure's order.", "The formation energy is relative to ω-Zr (lower in r²SCAN than its usual form), ferromagnetic fcc Ni and diamond Si."], "structure": {"origin_choice": 2, "cell": {"a": 3.823, "c": 9.241}, "sites": [["Zr", "2c", 0.25, 0.25, 0.252], ["Ni", "2a", 0.75, 0.25, 0], ["Ni", "2c", 0.25, 0.25, 0.6264], ["Si", "2b", 0.75, 0.25, 0.5], ["Si", "2c", 0.25, 0.25, 0.867]], "relaxed_in": "r²SCAN", "before_relaxation": {"source": "a calculated one from the Alexandria database", "space_group": "P4/nmm", "origin_choice": 2, "cell": {"a": 3.856, "c": 9.299}, "sites": [["Zr", "2c", 0.25, 0.25, 0.2517], ["Ni", "2a", 0.75, 0.25, 0], ["Ni", "2c", 0.25, 0.25, 0.626], ["Si", "2b", 0.75, 0.25, 0.5], ["Si", "2c", 0.25, 0.25, 0.8662]]}}, "values": {"formation_energy_eV_per_atom": -0.833, "energy_above_hull_meV_per_atom": 11, "cohesive_energy_eV_per_atom": 5.7, "band_gap_eV": 0.0, "states_at_fermi_level_per_eV_per_atom": 0.36, "unenhanced_sommerfeld_coefficient_mJ_per_K2_per_mol_of_atoms": 0.84, "density_g_per_cm3": 6.51, "volume_Å3_per_atom": 13.51, "magnetic_order": "none", "dimensions_of_bonding": 3, "is_polar": false, "nearest_neighbours_Å": {"Ni–Si": 2.22, "Zr–Si": 2.92}, "neighbours": {"Zr": "8 Si (4 at 2.92 and 4 at 2.98 Å) and 8 Ni (4 at 2.93 and 4 at 3.01 Å)", "Ni1": "4 Si at 2.27 Å, 4 Ni at 2.70 Å and 4 Zr at 3.01 Å [distorted cuboctahedron]", "Ni2": "5 Si (1 at 2.22 and 4 at 2.24 Å) and 4 Zr at 2.93 Å", "Si1": "4 Ni at 2.24 Å, 4 Si at 2.70 Å and 4 Zr at 2.98 Å [distorted cuboctahedron]", "Si2": "5 Ni (1 at 2.22 and 4 at 2.27 Å) and 4 Zr at 2.92 Å"}, "shortest_distances_of_other_pairs_Å": {"Zr–Zr": 3.82}, "lowest_mixture_of_other_formulas": [{"formula": "Zr3Ni4Si4", "space_group": "Immm", "share_of_atoms": 0.489, "formation_energy_eV_per_atom": -0.913, "structure_is_from": "Alexandria"}, {"formula": "ZrNi2Si3", "space_group": "I4/mmm", "share_of_atoms": 0.267, "formation_energy_eV_per_atom": -0.715, "structure_is_from": "Alexandria"}, {"formula": "ZrNi6Si4", "space_group": "P-6m2", "share_of_atoms": 0.244, "formation_energy_eV_per_atom": -0.671, "structure_is_by_analogy": true}], "energy_above_that_mixture_meV_per_atom": -32}, "measured": ["Measured on ZrSi2Ni2 (I4/mmm): volume 13.61 Å³/atom (diffraction)."], "notes_on_the_results": {"notes": ["The crystal lies 11 meV per atom above another structure of this formula, a measured one (COD 1530965) in space group I4/mmm. That structure has a formation energy of −0.844 eV per atom and 13.6 Å³ per atom, and is listed with 5 atoms in its primitive cell. On its own mesh of k-points, that structure's gap is zero in r²SCAN.", "No lower state came from starting with parallel or opposed spins."]}, "run_times": {"relaxation_and_ground_state": ["The learned potential PET-OMat, first guess at the structure, which DFT may not use (10 atoms): 9 s on 4 vCPUs (AMD EPYC).", "r²SCAN single point, 8 runs: from 9 s (10 atoms, 256 k-points, light settings) to 25 s (20 atoms, 128 k-points, spin-polarised, light settings) on 4 vCPUs (AMD EPYC), summing to 2.0 min.", "r²SCAN single point, 2 runs (20 atoms, 128 k-points, spin-polarised, light settings): 13 to 17 s each on 16 vCPUs (AMD EPYC).", "r²SCAN relaxation (10 atoms, 294 k-points, 7 steps): 25 s on 4 vCPUs (AMD EPYC).", "r²SCAN single point with band energies (10 atoms, 300 k-points, bands at 160 k-points): 8 s on 16 vCPUs (AMD EPYC).", "Together these used 20 vCPU-minutes."]}}